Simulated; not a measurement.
{"formula": "PdPtCl6", "space_group": "C2/m", "property": "Bader charges", "method": {"name": "r²SCAN+rVV10, with Bader's analysis of the density", "program": "our DFT code", "known_error": "In our tests on over 100 crystals, our DFT code's and VASP's mean charges of an element differed by 0.01 e in the median, and by about 0.3 e at most, in perchlorates, where our DFT code's match a calculation with all the electrons."}, "notes": ["Sites are numbered by element in the order of the structure's list, and are given only where an element's atoms differ by 0.05 e or more.", "A Bader charge is not an oxidation state: in a salt it's usually smaller, and in an alloy it also counts how the atoms share the space.", "Our own script averages the atoms' charges, and gives any maximum of the density on a bond between two like atoms of a non-metal or metalloid to those atoms.", "The values leave out spin–orbit coupling."], "caution": "The crystal's structure or ground state is in some doubt; see the notes after the results.", "values": {"mean_charges_e": {"Pd": 0.78, "Pt": 1.04, "Cl": -0.3}, "charges_of_unlike_sites_e": {"Cl1": -0.41, "Cl2": -0.25}, "mean_basin_volumes_Å3": {"Pd": 15.8, "Pt": 14.6, "Cl": 24.8}}, "structure": {"cell": {"a": 6.263, "b": 9.95, "c": 6.884, "beta": 123.27}, "sites": [["Pd", "2a", 0, 0, 0], ["Pt", "2c", 0, 0, 0.5], ["Cl", "4i", 0.4484, 0, 0.7251], ["Cl", "8j", 0.0018, 0.1588, 0.2494]], "relaxed_in": "r²SCAN+rVV10", "starting_structure": "a calculated one from the Alexandria database"}, "ground_state": {"method": "r²SCAN+rVV10", "program": "our DFT code", "energy_above_hull_meV_per_atom": 30, "magnetic_order": "none"}, "notes_on_the_results": {"notes": ["The remaining notes are on the crystal's structure and ground state.", "The crystal's relaxation moved far from the starting structure.", "The crystal lies 30 meV per atom above another structure of this formula, one from our own calculations in space group C2/c.", "In our tests on compounds of Rh, Ir, Pd, Pt or Au with oxygen or a halogen, so narrow a gap in r²SCAN+rVV10 was typically 45 to 65% narrower than HSE06's, which may itself be too wide."]}, "run_times": {"this_property": ["Our DFT code, r²SCAN+rVV10 single point with Bader charges (8 atoms, 216 k-points): 32 s on 4 vCPUs (Intel Xeon)."]}}